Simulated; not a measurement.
{"formula": "Cs2OsO5", "space_group": "Fmm2", "property": "Mössbauer parameters", "of": {"nucleus": "189Os"}, "method": {"name": "r²SCAN+rVV10", "program": "dft", "known_error": "These runs use's own PAW data, which differ from the ground state's."}, "notes": ["The parameters are for atoms at rest. Velocities are for the γ ray of 36.2 keV. The coupling is eQVzz, for the ground level's tabulated quadrupole moment Q of +860 mb (Stone, IAEA, INDC(NDS)-0833, 2021).", "The isomer shift is against a source of ¹⁸⁹Ir, from the density at the nucleus by a straight line that is fitted to the measured shifts of 5 sites. So few sites, none of them in an alloy, make the known error itself unsure, and three of them are complex ions, which we calculated in salts of our own choice. We haven't compared this nucleus's calculated couplings with measured ones.", "Spin–orbit coupling is left out, which can move the gradients at and beside Os. In our tests it moved some heavy elements' by next to nothing, and Bi's in Bi₂Se₃ by over half.", "The remaining notes are on the crystal's structure and ground state.", "The gap in r²SCAN+rVV10 is typically 20 to 30% too narrow, by our tests."], "structure": {"cell": {"a": 8.793, "b": 10.019, "c": 8.343}, "sites": [["Cs", "8b", 0.25, 0.25, 0], ["Os", "4a", 0, 0, 0.2613], ["O", "4a", 0, 0, 0.4701], ["O", "8c", 0, 0.1806, 0.245], ["O", "8d", 0.1815, 0, 0.1692]], "relaxed_in": "r²SCAN+rVV10", "starting_structure": "a calculated one from the Alexandria database"}, "values": {"sites": {"Os": {"isomer_shift_mm_per_s": -3.21, "quadrupole_coupling_mm_per_s": -29.82, "Vzz_1e21_V_per_m2": -41.9, "asymmetry": 0.6, "Vzz_axis": "along b (towards a neighbouring O)"}}}, "ground_state": {"method": "r²SCAN+rVV10", "program": "dft", "energy_above_hull_meV_per_atom": 32, "magnetic_order": "none"}, "notes_on_the_results": {"notes": ["By Löwdin's projections in the DFT code, Os's d orbitals hold 5.41 electrons, and dxy + dx²−y² − (dxz + dyz)/2 − dz² is +0.04, with z along the axis of Vzz. These counts move charge from anions to cations, so they compare only between sites with like neighbours, and to about 0.03 electron. A positive imbalance makes Vzz more positive, but uneven p orbitals, which aren't counted, often outweigh it.", "The remaining notes are on the crystal's structure and ground state.", "The crystal lies 32 meV per atom above another structure of this formula, one built by analogy with a form of K₂OsO₅, in space group P6_3/m."]}, "run_times": {"this_property": ["r²SCAN+rVV10 single point with electric field gradients (8 atoms, 6×6×6 k-mesh): 21 s on 4 vCPUs (Intel Xeon).", "r²SCAN+rVV10 single point (8 atoms, 6×6×6 k-mesh): 39 s on 4 vCPUs (Intel Xeon).", "Together these used 4.0 vCPU-minutes."]}}